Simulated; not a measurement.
{"formula": "K5O2Cl2", "space_group": "C2/m", "property": "relaxed structure and formation energy", "method": {"name": "r²SCAN+rVV10", "program": "dft"}, "notes": ["A learned potential took the relaxation's first steps, and DFT finished it. No distortion of lower symmetry was looked for, except any that an order of spins or orbitals brings, so the crystal may be unstable against one.", "The hull is built from a list of measured and predicted phases of these elements, in the same method. Most of those were relaxed by a learned potential and then loosely by DFT, which in a few left the potential's cell as it was.", "The states at the Fermi level are averaged over about 0.1 eV.", "A label such as K1 counts that element's sites, in the structure's order.", "The formation energy is relative to bcc K, O₂ molecules and Cl₂ molecules.", "Our list of phases has no other structure of this formula, so none was compared.", "Without a U, r²SCAN+rVV10 can turn an insulating oxide or halide with moments into a metal.", "r²SCAN+rVV10 can give a metal moments that are too large, or that the real one lacks, and can choose the wrong order."], "caution": "Some of these results are doubtful; see the notes after them.", "structure": {"cell": {"a": 14.158, "b": 5.015, "c": 8.129, "beta": 124.88}, "sites": [["K", "2a", 0, 0, 0], ["K", "4i", 0.117, 0, 0.7348], ["K", "4i", 0.3511, 0, 0.6103], ["O", "4i", 0.1148, 0, 0.4083], ["Cl", "4i", 0.3775, 0, 0.0364]], "relaxed_in": "r²SCAN+rVV10", "before_relaxation": {"source": "a calculated one from the Alexandria database", "space_group": "C2/m", "cell": {"a": 14.514, "b": 5.078, "c": 8.388, "beta": 124.88}, "sites": [["K", "2a", 0, 0, 0], ["K", "4i", 0.1179, 0, 0.734], ["K", "4i", 0.3511, 0, 0.6139], ["O", "4i", 0.1139, 0, 0.4093], ["Cl", "4i", 0.3772, 0, 0.0357]]}}, "values": {"formation_energy_eV_per_atom": -1.607, "energy_above_hull_meV_per_atom": 88, "cohesive_energy_eV_per_atom": 3.04, "band_gap_eV": 0.0, "states_at_fermi_level_per_eV_per_atom": 0.27, "unenhanced_sommerfeld_coefficient_mJ_per_K2_per_mol_of_atoms": 0.64, "density_g_per_cm3": 2.09, "volume_Å3_per_atom": 26.3, "magnetic_order": "ferromagnetic", "kind_of_order_is_decided_in_this_method": false, "net_moment_μB_per_formula_unit": 1.0, "dimensions_of_bonding": 3, "is_polar": false, "nearest_neighbours_Å": {"K–O": 2.57, "K–Cl": 3.05}, "neighbours": {"K1": "2 O at 2.74 Å (180° apart) and 4 Cl at 3.16 Å [KO₂Cl₄ octahedron, angles 75 to 105°]", "K2": "2 O at 2.64 and 2.78 Å and 3 Cl (1 at 3.05 and 2 at 3.10 Å) [KO₂Cl₃ trigonal bipyramid]", "K3": "3 O (2 at 2.57 and 1 at 2.76 Å) and 2 Cl at 3.22 and 3.26 Å", "O": "6 K at 2.57 to 2.78 Å", "Cl": "7 K at 3.05 to 3.26 Å"}, "shortest_distances_of_other_pairs_Å": {"K–K": 3.33}, "lowest_mixture_of_other_formulas": [{"formula": "KCl", "space_group": "Fm-3m", "share_of_atoms": 0.444, "formation_energy_eV_per_atom": -2.288, "structure_is_from": "the Materials Project"}, {"formula": "K2O", "space_group": "Fm-3m", "share_of_atoms": 0.333, "formation_energy_eV_per_atom": -1.214, "structure_is_from": "the Materials Project"}, {"formula": "K2O2", "space_group": "Cmce", "share_of_atoms": 0.222, "formation_energy_eV_per_atom": -1.229, "structure_is_from": "the Materials Project"}], "energy_above_that_mixture_meV_per_atom": 88}, "notes_on_the_results": {"notes": ["The magnetic order is undecided, since the lowest states are too close to rank with confidence.", "It has no gap, as the valence and conduction bands overlap, by at least 0.53 eV."], "on_the_method": {"known_error": "On compounds with a large volume per atom in our tests, it missed measured formation enthalpies by 0.06 eV per atom and volumes by 1.7% on average. Its competing phases and elements may have used any of our builds. Put on one zero, their energies agreed within 0.13 meV per atom in nine of ten, but about one magnetic run in fifty ended in another state."}}, "run_times": {"relaxation_and_ground_state": ["The learned potential PET-MAD, first guess at the structure, which DFT may not use (9 atoms): 8 s on 4 vCPUs (AMD EPYC).", "r²SCAN+rVV10 single point, 2 runs (9 atoms): 8 s (135 k-points, light settings) and 11 s (45 k-points, spin-polarised) on 4 vCPUs (Intel Xeon).", "r²SCAN+rVV10 single point, 22 runs (spin-polarised): from 7 s (9 atoms, 135 k-points, light settings) to 3.6 min (36 atoms, 120 k-points) on 16 vCPUs (Intel Xeon), summing to 11 min.", "r²SCAN+rVV10 relaxation, 2 runs (spin-polarised): 17 s (9 atoms, 192 k-points, 5 steps) and 83 s (36 atoms, 24 k-points, 6 steps) on 16 vCPUs.", "r²SCAN+rVV10 single point with band energies, 3 runs (9 atoms, 480 k-points, spin-polarised): from 16 s (bands at 5 k-points) to 31 s (bands at 254 k-points) on 16 vCPUs, summing to 68 s.", "Together these used 3.8 vCPU-hours."]}}